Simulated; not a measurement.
{"material": "amorphous Be₀.₆Hf₀.₄O₁.₄ on GaN", "family": "amorphous insulators on GaN and silicon carbide", "design": {"channel": "GaN", "host": "Be", "guest": "Hf", "share": 0.4, "nitrogen": 0}, "what": "one cell of amorphous Be₀.₆Hf₀.₄O₁.₄", "formula": "Be30Hf20O70", "method": "Quenched from the melt with the learned potential PET-MAD, which also gave the vibrations, and relaxed with its cell in r²SCAN (our DFT code). The gap with vibrations is from one snapshot, so its difference from the gap at rest is noisy. A gap is at Γ. It passes over one filled level for every 20 anions, and up to as many empty ones that are spread over fewer than ten atoms. The optical permittivity is from r²SCAN in VASP.", "check_against_measurements": {"summary": "Barriers for holes were compared with 18 photoemission values from three groups, mostly of simple oxides on GaN. A change of insulator within one group's values was 0.63 eV off, against 1.03 eV for predicting no change, but among the metal oxides alone it was hardly better than predicting no change. Barriers for electrons failed the same check (1.6 eV off, no better than no change), and oxynitrides, the interface's own dipole and the other properties are unchecked.", "properties": {"barrier for holes": {"bar": "missed, with an error in a change of 0.63 eV, where 0.5 was allowed and predicting no change gives 1.03", "least_change_taken_as_resolved": "0.65 eV"}}, "failed": {"barrier for electrons": "an error in a change of 1.63 eV, against a bar of 0.50 and 1.60 for predicting no change"}}, "known_limit": "Against 12 measured cases on GaN and SiC, ten of this method's conduction edges were within about 0.8 eV, as often high as low. MgO's was about 3 eV too low, and that of an oxide of Al and Ti 1.5 eV too high. So a change in the barrier for electrons between insulators was no better than predicting none.", "caveats": ["By our own rule, a cell is partly crystallised if its cations' strongest Bragg peak is over half a perfect crystal's. Glassy ones have 0.15 to 0.4 of it, and some lie between.", "The hybrid's gaps of these glasses can miss those of real films by about 2 eV either way. Silica's is 9.9 eV against a measured 8.9 (Afanas'ev and Stesmans, 2000), and MgO's barriers on GaN are 2.3 eV for holes and 0.1 for electrons, against a measured 1.2 and 2.8 (Supardan and colleagues, 2019)."], "quench_ps": 14.7, "partly_crystallised": false, "density_g_cm3": 6.191, "optical_permittivity_zz": 3.419, "gap_ev": {"r2scan": 4.612, "hse06": 5.713, "dielectric_dependent_pbe0": 6.871, "dielectric_dependent_pbe0_with_vibrations": 6.53}, "cations": {"Be": {"anions_around": 3.333, "median_bond_angstrom": 1.569}, "Hf": {"anions_around": 6.45, "median_bond_angstrom": 2.116}}, "largest_force_left_ev_angstrom": 0.055, "structure_from_learned_potential": {"lattice_angstrom": [[11.034, 0.0, 0.0], [0.0, 11.034, 0.0], [0.0, 0.0, 11.034]], "sites_fractional": [["Be", 0.714, 0.1481, 0.8073], ["O", 0.4086, 0.7985, 0.5296], ["Be", 0.7613, 0.6144, 0.1519], ["O", 0.3114, 0.9708, 0.8441], ["O", 0.2446, 0.8059, 0.7086], ["O", 0.1716, 0.6225, 0.1352], ["O", 0.7907, 0.1993, 0.0533], ["Be", 0.5536, 0.9697, 0.886], ["O", 0.2583, 0.3051, 0.7667], ["Be", 0.1687, 0.7318, 0.0491], ["O", 0.0937, 0.2692, 0.2052], ["Hf", 0.1768, 0.159, 0.0824], ["O", 0.7515, 0.4015, 0.9358], ["O", 0.463, 0.6594, 0.7054], ["Hf", 0.1909, 0.2722, 0.3645], ["O", 0.7783, 0.3126, 0.5307], ["O", 0.6436, 0.2302, 0.7281], ["O", 0.2321, 0.3739, 0.0487], ["O", 0.3319, 0.47, 0.5723], ["O", 0.2428, 0.833, 0.2804], ["O", 0.6084, 0.1398, 0.4282], ["O", 0.4721, 0.4609, 0.3796], ["O", 0.2742, 0.7579, 0.9609], ["O", 0.8591, 0.1525, 0.8057], ["O", 0.4207, 0.1325, 0.6897], ["Be", 0.6737, 0.341, 0.647], ["Hf", 0.9065, 0.2169, 0.2166], ["O", 0.0929, 0.8365, 0.1022], ["Be", 0.2057, 0.8974, 0.1627], ["Be", 0.7769, 0.9628, 0.2257], ["Hf", 0.6016, 0.7766, 0.6553], ["Hf", 0.1025, 0.4534, 0.1529], ["Hf", 0.9089, 0.9778, 0.7442], ["O", 0.6626, 0.0571, 0.8976], ["Hf", 0.3985, 0.9612, 0.6416], ["O", 0.8627, 0.0657, 0.5759], ["Be", 0.4211, 0.3805, 0.5081], ["Be", 0.7696, 0.8086, 0.8245], ["O", 0.5417, 0.3311, 0.5691], ["O", 0.583, 0.9372, 0.5512], ["O", 0.3151, 0.6424, 0.3902], ["Be", 0.2745, 0.8354, 0.8437], ["Be", 0.5716, 0.5601, 0.392], ["O", 0.8191, 0.6561, 0.0303], ["Hf", 0.1397, 0.6791, 0.3216], ["O", 0.8036, 0.6614, 0.2876], ["O", 0.3481, 0.0192, 0.454], ["O", 0.7579, 0.8836, 0.7084], ["Be", 0.3533, 0.0083, 0.9789], ["O", 0.3191, 0.1599, 0.9516], ["Be", 0.5329, 0.6186, 0.0945], ["O", 0.8274, 0.0792, 0.308], ["O", 0.6856, 0.698, 0.8116], ["O", 0.0834, 0.2036, 0.9208], ["Be", 0.7059, 0.7328, 0.3885], ["Be", 0.0323, 0.7881, 0.5122], ["Be", 0.2225, 0.0599, 0.5028], ["Hf", 0.3032, 0.6563, 0.5968], ["Be", 0.9952, 0.9328, 0.1217], ["Be", 0.3942, 0.7204, 0.024], ["O", 0.5421, 0.2608, 0.2389], ["O", 0.2855, 0.1707, 0.2422], ["Be", 0.8746, 0.7947, 0.2902], ["Be", 0.8396, 0.6539, 0.5883], ["Be", 0.5215, 0.221, 0.6619], ["O", 0.8971, 0.5483, 0.5074], ["O", 0.994, 0.7886, 0.374], ["O", 0.8746, 0.8662, 0.1582], ["O", 0.9564, 0.4474, 0.8242], ["O", 0.3566, 0.2651, 0.4408], ["O", 0.2583, 0.9957, 0.0861], ["O", 0.1949, 0.5522, 0.7239], ["O", 0.9726, 0.2981, 0.3732], ["O", 0.4829, 0.6291, 0.9632], ["O", 0.2213, 0.4483, 0.3102], ["O", 0.2162, 0.0215, 0.6345], ["O", 0.0148, 0.0703, 0.1309], ["O", 0.5189, 0.896, 0.7705], ["Hf", 0.6606, 0.3515, 0.0936], ["Be", 0.341, 0.5076, 0.3576], ["O", 0.5694, 0.6962, 0.3682], ["Hf", 0.3598, 0.3417, 0.9288], ["Hf", 0.9187, 0.2931, 0.919], ["Hf", 0.2161, 0.129, 0.794], ["O", 0.4464, 0.7162, 0.1592], ["O", 0.0795, 0.9924, 0.801], ["Hf", 0.7921, 0.55, 0.8373], ["Hf", 0.7252, 0.0089, 0.4683], ["O", 0.4828, 0.9596, 0.2558], ["O", 0.8657, 0.863, 0.908], ["O", 0.4027, 0.4672, 0.8094], ["O", 0.0147, 0.8727, 0.6189], ["O", 0.0414, 0.3444, 0.618], ["O", 0.6857, 0.4955, 0.432], ["O", 0.6801, 0.9962, 0.129], ["O", 0.0074, 0.5499, 0.2858], ["O", 0.1215, 0.6725, 0.5195], ["Be", 0.4604, 0.5903, 0.8293], ["Be", 0.7771, 0.4641, 0.5357], ["O", 0.9525, 0.3768, 0.0791], ["O", 0.4815, 0.9548, 0.0059], ["Hf", 0.9461, 0.2275, 0.5291], ["O", 0.1156, 0.1401, 0.4667], ["Be", 0.8941, 0.573, 0.3621], ["O", 0.5173, 0.3164, 0.0017], ["Be", 0.1358, 0.9077, 0.6883], ["Be", 0.8556, 0.7913, 0.0297], ["Hf", 0.4408, 0.1277, 0.331], ["Be", 0.5459, 0.9629, 0.1279], ["O", 0.6401, 0.5353, 0.1391], ["O", 0.7507, 0.8706, 0.3468], ["O", 0.735, 0.7219, 0.5325], ["O", 0.7635, 0.3323, 0.2543], ["O", 0.9048, 0.6456, 0.7131], ["Be", 0.7158, 0.0789, 0.0243], ["Hf", 0.0331, 0.5173, 0.6654], ["O", 0.7307, 0.4721, 0.6808], ["Hf", 0.6336, 0.3237, 0.3876], ["Be", 0.2957, 0.4371, 0.7121], ["Hf", 0.4211, 0.8012, 0.334]]}, "structure_after_r2scan": {"lattice_angstrom": [[11.124, 0.009, 0.267], [0.009, 11.244, -0.029], [0.267, -0.029, 10.643]], "sites_fractional": [["Be", 0.7278, 0.1625, 0.7926], ["O", 0.3939, 0.8095, 0.538], ["Be", 0.7631, 0.6096, 0.1493], ["O", 0.3046, 0.9702, 0.8508], ["O", 0.2178, 0.7951, 0.729], ["O", 0.1683, 0.6175, 0.1303], ["O", 0.7919, 0.1908, 0.0378], ["Be", 0.5656, 0.9847, 0.873], ["O", 0.2468, 0.2984, 0.759], ["Be", 0.1763, 0.7304, 0.0504], ["O", 0.084, 0.2789, 0.2454], ["Hf", 0.1803, 0.1663, 0.1068], ["O", 0.7636, 0.4034, 0.9399], ["O", 0.4569, 0.6589, 0.7071], ["Hf", 0.1944, 0.2953, 0.4044], ["O", 0.7766, 0.3278, 0.5488], ["O", 0.6408, 0.2475, 0.744], ["O", 0.2348, 0.3625, 0.0584], ["O", 0.3211, 0.4718, 0.5577], ["O", 0.2505, 0.8217, 0.2772], ["O", 0.6026, 0.1481, 0.4368], ["O", 0.476, 0.4617, 0.3823], ["O", 0.2905, 0.7574, 0.9675], ["O", 0.8728, 0.1756, 0.7699], ["O", 0.4323, 0.1378, 0.695], ["Be", 0.6676, 0.3579, 0.6597], ["Hf", 0.9004, 0.2058, 0.2134], ["O", 0.1078, 0.8428, 0.0948], ["Be", 0.2159, 0.8966, 0.1635], ["Be", 0.7738, 0.9436, 0.2065], ["Hf", 0.5991, 0.7765, 0.6553], ["Hf", 0.1016, 0.4463, 0.1615], ["Hf", 0.8996, 0.974, 0.736], ["O", 0.6916, 0.0517, 0.8685], ["Hf", 0.4099, 0.9751, 0.6369], ["O", 0.8482, 0.0606, 0.5698], ["Be", 0.4261, 0.383, 0.5127], ["Be", 0.7697, 0.8026, 0.8184], ["O", 0.5414, 0.3423, 0.58], ["O", 0.5822, 0.9299, 0.5355], ["O", 0.3203, 0.6482, 0.402], ["Be", 0.273, 0.8369, 0.8519], ["Be", 0.573, 0.5599, 0.3902], ["O", 0.8239, 0.6536, 0.0231], ["Hf", 0.1505, 0.6659, 0.3227], ["O", 0.8061, 0.6586, 0.2824], ["O", 0.3468, 0.027, 0.4511], ["O", 0.7564, 0.8741, 0.6993], ["Be", 0.3543, 0.0197, 0.9808], ["O", 0.3127, 0.1614, 0.9532], ["Be", 0.5372, 0.61, 0.0944], ["O", 0.7978, 0.0653, 0.2749], ["O", 0.6811, 0.6987, 0.8169], ["O", 0.0797, 0.2005, 0.9325], ["Be", 0.7052, 0.7319, 0.3868], ["Be", 0.031, 0.7866, 0.5093], ["Be", 0.2202, 0.0621, 0.5102], ["Hf", 0.2972, 0.666, 0.6104], ["Be", 0.0067, 0.9319, 0.1222], ["Be", 0.4011, 0.7061, 0.0257], ["O", 0.5463, 0.2633, 0.2375], ["O", 0.2845, 0.1906, 0.2573], ["Be", 0.8802, 0.7894, 0.2864], ["Be", 0.8347, 0.6546, 0.592], ["Be", 0.5272, 0.2302, 0.6685], ["O", 0.8894, 0.551, 0.5082], ["O", 0.998, 0.7785, 0.3685], ["O", 0.8871, 0.8594, 0.1497], ["O", 0.9516, 0.4319, 0.7926], ["O", 0.3644, 0.2677, 0.4539], ["O", 0.2674, 0.0074, 0.1054], ["O", 0.187, 0.5454, 0.727], ["O", 0.9134, 0.2173, 0.3918], ["O", 0.4792, 0.6047, 0.9644], ["O", 0.2214, 0.4643, 0.3246], ["O", 0.2235, 0.0089, 0.6404], ["O", 0.0234, 0.0682, 0.1449], ["O", 0.5195, 0.9018, 0.7695], ["Hf", 0.658, 0.3482, 0.0899], ["Be", 0.3394, 0.5096, 0.3966], ["O", 0.5679, 0.6959, 0.3757], ["Hf", 0.3595, 0.335, 0.9242], ["Hf", 0.9243, 0.2954, 0.914], ["Hf", 0.2057, 0.125, 0.8012], ["O", 0.4606, 0.7176, 0.1567], ["O", 0.0645, 0.001, 0.8007], ["Hf", 0.7915, 0.5554, 0.8407], ["Hf", 0.723, 0.0154, 0.4497], ["O", 0.4918, 0.9636, 0.254], ["O", 0.8665, 0.8573, 0.8978], ["O", 0.3915, 0.4602, 0.7976], ["O", 0.015, 0.8769, 0.6149], ["O", 0.0592, 0.3707, 0.5451], ["O", 0.6868, 0.4963, 0.4281], ["O", 0.6886, 0.9676, 0.098], ["O", 0.0074, 0.5429, 0.2934], ["O", 0.1148, 0.6699, 0.5267], ["Be", 0.455, 0.5767, 0.8249], ["Be", 0.7696, 0.4728, 0.5395], ["O", 0.9626, 0.3687, 0.0798], ["O", 0.4892, 0.9934, 0.9974], ["Hf", 0.9341, 0.2306, 0.5617], ["O", 0.1194, 0.1533, 0.4979], ["Be", 0.8892, 0.5738, 0.3613], ["O", 0.5159, 0.3228, 0.9946], ["Be", 0.1303, 0.9065, 0.6963], ["Be", 0.862, 0.7878, 0.022], ["Hf", 0.4389, 0.134, 0.3271], ["Be", 0.5517, 0.9652, 0.1174], ["O", 0.6433, 0.5318, 0.1383], ["O", 0.7535, 0.8621, 0.3412], ["O", 0.7331, 0.7164, 0.5319], ["O", 0.7647, 0.332, 0.2474], ["O", 0.9047, 0.6476, 0.7157], ["Be", 0.7289, 0.0672, 0.0066], ["Hf", 0.035, 0.5237, 0.6455], ["O", 0.7137, 0.4894, 0.688], ["Hf", 0.6353, 0.3263, 0.3906], ["Be", 0.2814, 0.4326, 0.7077], ["Hf", 0.4259, 0.8049, 0.3372]]}, "run_times": ["r²SCAN and HSE06 on the channel's crystal in our DFT code (4 atoms): 11 s on 16 vCPUs (Intel Xeon).", "melt, quench and vibrations of the glass with PET-MAD, 6 runs (120 atoms): 1,316 to 4,186 s each on 4 vCPUs (AMD EPYC, Intel Xeon).", "r²SCAN relaxation of the glass in our DFT code, 6 runs (120 atoms): 196 to 1,055 s each on 16 vCPUs (AMD EPYC, Intel Xeon).", "levels of the glass in our DFT code, once with HSE06 and twice with dielectric-dependent PBE0, 6 runs (120 atoms): 458 to 954 s each on 16 vCPUs (AMD EPYC, Intel Xeon).", "melt and quench of the insulator on the channel with PET-MAD, 10 runs (304 atoms): 1,325 to 2,072 s each on 16 vCPUs (AMD EPYC, Intel Xeon).", "r²SCAN relaxation of the stack in our DFT code, 10 runs (394 atoms): 424 to 914 s each on 16 vCPUs (AMD EPYC, Intel Xeon)."]}